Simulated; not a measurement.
{"material": "amorphous Ge₂₅Se₄₆S₂₉", "nominal_atomic_percent": {"Ge": 25.0, "S": 29.0, "Se": 46.0}, "how_its_cells_were_made": "A learned potential (a NEP) cooled 6 melts of about 100 atoms (starting temperature 1200 K) at 0.7 K/ps, under 0.3 GPa, and another, PET-MAD, annealed them. VASP, in r²SCAN+rVV10 without spin, then relaxed each glass's atoms and volume at 0 K. The melts were cooled under a load, which was chosen to bring six trial glasses near their measured densities. So fast a quench leaves more disorder than a real glass has, and the composition may really crystallise or unmix.", "cell": "Number 1 of 6. One cell's values scatter about the glass's.", "atoms_in_the_cell": {"Ge": 25, "S": 29, "Se": 46}, "structure": {"method": "A learned potential's quench, last relaxed in r²SCAN+rVV10 by our DFT code.", "cubic_cell_side_angstrom": 14.305, "positions_angstrom": {"Ge": [[4.95, 0.34, 6.45], [11.91, 11.79, 1.41], [1.2, 10.35, 0.43], [2.86, 13.6, 13.91], [13.86, 5.94, 5.23], [9.64, 3.02, 9.04], [2.43, 13.24, 8.57], [13.85, 12.28, 8.33], [4.94, 12.99, 11.15], [8.05, 4.49, 11.78], [9.83, 12.35, 12.84], [2.01, 5.64, 7.66], [9.29, 9.82, 10.66], [2.6, 7.11, 4.34], [8.81, 8.51, 7.35], [6.59, 5.16, 0.55], [1.11, 4.71, 11.01], [10.68, 7.01, 4.92], [8.01, 0.76, 11.33], [2.76, 1.74, 2.53], [5.16, 9.59, 4.43], [7.37, 2.11, 6.38], [7.97, 8.86, 4.15], [5.43, 6.62, 12.23], [1.99, 7.66, 12.57]], "S": [[13.64, 3.34, 10.64], [7.59, 3.39, 8.2], [0.55, 6.95, 3.49], [8.94, 10.54, 13.83], [8.99, 2.58, 4.91], [9.92, 11.98, 10.64], [10.07, 12.21, 2.66], [1.28, 12.28, 6.9], [6.86, 5.99, 10.65], [8.59, 5.11, 13.84], [6.71, 13.78, 10.07], [0.38, 8.96, 11.69], [9.23, 6.45, 6.55], [11.26, 3.28, 7.54], [6.72, 10.25, 2.94], [6.83, 2.6, 11.76], [9.02, 10.05, 5.72], [11.9, 5.22, 4.37], [7.13, 14.22, 6.75], [3.24, 9.11, 3.45], [1.45, 11.99, 13.21], [1.1, 5.64, 13.05], [11.78, 2.64, 13.4], [13.31, 7.4, 6.82], [4.89, 4.83, 13.44], [13.57, 10.13, 8.92], [13.53, 9.43, 14.13], [6.16, 7.21, 1.32], [3.49, 0.84, 8.08]], "Se": [[3.99, 12.88, 5.12], [0.92, 4.22, 6.1], [3.97, 4.75, 8.63], [6.75, 3.57, 2.27], [3.51, 0.39, 11.9], [0.52, 6.3, 9.38], [13.87, 12.95, 2.2], [12.16, 8.76, 5.53], [9.44, 7.49, 2.94], [9.92, 0.85, 9.92], [1.05, 11.18, 2.67], [13.43, 1.73, 12.09], [5.04, 11.06, 6.29], [10.55, 1.66, 6.21], [4.91, 12.72, 0.45], [10.09, 9.0, 12.74], [8.51, 14.19, 13.48], [3.68, 7.53, 10.92], [4.06, 5.32, 3.63], [2.78, 7.65, 6.65], [2.78, 4.1, 2.06], [12.69, 12.86, 5.07], [1.65, 1.16, 0.5], [3.07, 3.49, 10.39], [10.92, 13.84, 3.91], [11.76, 12.76, 7.34], [6.52, 8.19, 13.67], [10.5, 8.78, 8.95], [6.22, 7.62, 5.25], [12.06, 12.64, 13.51], [6.6, 8.65, 8.24], [0.56, 13.68, 9.97], [5.17, 2.56, 5.63], [1.26, 9.82, 9.81], [1.53, 0.82, 4.33], [11.94, 1.62, 0.97], [4.06, 11.7, 9.35], [6.93, 9.7, 10.39], [13.57, 3.09, 2.04], [4.85, 0.57, 2.64], [12.26, 9.47, 1.64], [5.19, 11.34, 12.84], [10.13, 4.62, 10.7], [13.8, 2.15, 4.09], [2.78, 8.55, 0.31], [5.99, 1.73, 0.96]]}}, "density": {"method": "The volume that VASP's r²SCAN+rVV10 gave after the learned potential's quench.", "known_error": "It was about 4% under the measured density in 32 chalcogenide glasses and films.", "g_per_cm3": 3.62}, "thermal_conductivity": {"method": "Calculated by the harmonic theory of Allen and Feldman, in r²SCAN+rVV10 without spin, by our plane-wave PAW DFT code. That relaxed the cell's atoms again at its volume, to 0.003 eV/Å, and found its force constants by perturbation theory, at 300 eV and Γ. They were interpolated to 4×4×4 wavevectors, with the long-ranged forces of the Born charges. A mode's diffusivity sums its couplings to the others by the heat flux, and we gave that sum's delta function a Gaussian's standard deviation of 0.48 meV, which is four spacings of the lower half of the modes. The modes have Bose–Einstein statistics, and the structure is frozen at every temperature. Anharmonicity, the long free paths of sound waves, any electrons' heat and a film's interfaces are left out.", "known_error": "It usually reads low, and it failed its check on changes. For about 35 chalcogenide glasses and films at room temperature, it gave a median of about 0.75 of the measured value, and 0.6 to 1.15 for eight in ten. Most bulk selenides read about 0.7, as did Ge₂Sb₂Te₅, the best-measured film, while one laboratory's films and two Te-rich glasses mostly read high. It followed the changes among bulk Ge–Ga–Se glasses, but among like tellurides it did worse than assuming none. Other temperatures are unchecked, and many such glasses soften or crystallise below 600 K.", "at_300_k_w_per_m_k": 0.14, "along_x_y_and_z_at_300_k_w_per_m_k": [0.139, 0.134, 0.149], "by_temperature_w_per_m_k": {"100 K": 0.123, "150 K": 0.132, "200 K": 0.136, "250 K": 0.139, "300 K": 0.14, "400 K": 0.142, "500 K": 0.143, "600 K": 0.143}}, "dielectric_response": {"method": "Perturbation theory in r²SCAN+rVV10 by our DFT code, on one shifted k-point, with the ions' part from the harmonic modes at Γ. One soft mode can dominate that part in a cell.", "known_error": "These weren't checked against measurements, and defect levels in a quenched cell's gap can inflate them. In 99 chalcogenide cells the electronic constant was a median 6% above that of a method in VASP, and the static one 9%.", "electronic_dielectric_constant": 5.65, "static_dielectric_constant": 7.27, "mean_born_charges_e": {"Ge": 2.41, "S": -1.14, "Se": -0.59}}, "run_times": ["r²SCAN+rVV10 relaxation, perturbation theory with a field and Allen–Feldman sums in our DFT code (100 atoms): 822 s on 16 vCPUs (AMD EPYC)."]}